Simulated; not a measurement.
{"series": "A free film of monoclinic (P2₁/c) HfO2 with (110) faces, 8 layers of cations thick, at its crystal's own lattice, bare", "what_changes": "the cell, in which a larger one allows more reconstructions", "about": "These values are gathered from the members' own records, and the series may have further members that aren't given here. A pair of members is compared in the methods that have both. The methods disagree on it if two put it in opposite orders, each by more than any stated margin, and it's otherwise too close to tell if one is within that margin. Signs are counted likewise. A percentage is null where the mean size is within the margin. Agreement between methods doesn't show that they're right.", "quantities": [{"quantity": "the mean surface energy of its two faces, in J/m²", "methods_and_checks": ["Single points, in VASP unless another code is named, on r²SCAN+rVV10 structures that the learned potential PET-MAD searched, at 0 K with static nuclei. One-shot HSE06 is HSE06's energy and levels on r²SCAN+rVV10's orbitals, without self-consistency. r²SCAN+rVV10's bare surface energies, as means over Wulff shapes, against 17 measured on oxides, nearly all by calorimetry on powders: 28% off on average (our mark is 25%), and 7 are too large in size; the changes between them are 79% off (mark 50%), and 37 of 49 go the right way. This missed our marks. The measurements disagree too: monoclinic ZrO2 has 3.45 J/m² by its heat of solution (Radha et al., 2009), and 1.93 by that of adsorbing water (Drazin and Castro, 2015). r²SCAN+rVV10's shifts of the outer atoms, against 18 from diffraction on TiO2, Al2O3, MgO and ZnO: 64% off on average (our mark is 40%), and 12 are too large in size; 16 of 18 have the right sign. This missed our marks. A search with twice the effort, from another seed, found a lower form, by over 0.02 J/m², in 0 of 40 bare films that keep their phase. The largest gain was 0.00 J/m², or 0% of their mean surface energy. The records give the forms so found, but a film with no such start may have missed as much."], "members": [{"member": "1×1", "r²SCAN+rVV10": 1.9, "r²SCAN": 1.663, "PBEsol": 1.53, "LDA": 1.719, "one-shot HSE06": 1.516, "HSE06": 1.51}, {"member": "1×2", "r²SCAN+rVV10": 1.899, "r²SCAN": 1.661, "PBEsol": 1.529, "LDA": 1.718, "one-shot HSE06": 1.51}, {"member": "2×1", "r²SCAN+rVV10": 1.9, "r²SCAN": 1.662, "PBEsol": 1.53, "LDA": 1.719, "one-shot HSE06": 1.515}], "agreement": {"margin": 0.02, "all methods": {"on_each_member's_sign": {"agree": 3, "disagree": 0}, "on_each_pair's_order": {"agree": 0, "disagree": 0, "too_close_to_tell": 3}}, "r²SCAN against r²SCAN+rVV10": {"on_each_member's_sign": {"agree": 3, "disagree": 0}, "on_each_pair's_order": {"agree": 0, "disagree": 0, "too_close_to_tell": 3}, "mean_difference": -0.238, "mean_absolute_difference_as_percent_of_the_mean_size": 12.5, "mean_absolute_difference_in_changes_between_members_as_percent_of_their_mean_size": null}, "PBEsol against r²SCAN+rVV10": {"on_each_member's_sign": {"agree": 3, "disagree": 0}, "on_each_pair's_order": {"agree": 0, "disagree": 0, "too_close_to_tell": 3}, "mean_difference": -0.37, "mean_absolute_difference_as_percent_of_the_mean_size": 19.5, "mean_absolute_difference_in_changes_between_members_as_percent_of_their_mean_size": null}, "LDA against r²SCAN+rVV10": {"on_each_member's_sign": {"agree": 3, "disagree": 0}, "on_each_pair's_order": {"agree": 0, "disagree": 0, "too_close_to_tell": 3}, "mean_difference": -0.181, "mean_absolute_difference_as_percent_of_the_mean_size": 9.5, "mean_absolute_difference_in_changes_between_members_as_percent_of_their_mean_size": null}, "one-shot HSE06 against r²SCAN+rVV10": {"on_each_member's_sign": {"agree": 3, "disagree": 0}, "on_each_pair's_order": {"agree": 0, "disagree": 0, "too_close_to_tell": 3}, "mean_difference": -0.386, "mean_absolute_difference_as_percent_of_the_mean_size": 20.3, "mean_absolute_difference_in_changes_between_members_as_percent_of_their_mean_size": null}}}, {"quantity": "the film's energy over the compound's usual crystal, in meV per cation", "methods_and_checks": ["Single points, in VASP unless another code is named, on r²SCAN+rVV10 structures that the learned potential PET-MAD searched, at 0 K with static nuclei. One-shot HSE06 is HSE06's energy and levels on r²SCAN+rVV10's orbitals, without self-consistency. r²SCAN+rVV10's bare surface energies, as means over Wulff shapes, against 17 measured on oxides, nearly all by calorimetry on powders: 28% off on average (our mark is 25%), and 7 are too large in size; the changes between them are 79% off (mark 50%), and 37 of 49 go the right way. This missed our marks. The measurements disagree too: monoclinic ZrO2 has 3.45 J/m² by its heat of solution (Radha et al., 2009), and 1.93 by that of adsorbing water (Drazin and Castro, 2015). r²SCAN+rVV10's shifts of the outer atoms, against 18 from diffraction on TiO2, Al2O3, MgO and ZnO: 64% off on average (our mark is 40%), and 12 are too large in size; 16 of 18 have the right sign. This missed our marks. A search with twice the effort, from another seed, found a lower form, by over 0.02 J/m², in 0 of 40 bare films that keep their phase. The largest gain was 0.00 J/m², or 0% of their mean surface energy. The records give the forms so found, but a film with no such start may have missed as much."], "members": [{"member": "1×1", "r²SCAN+rVV10": 561.5, "r²SCAN": 491.3, "PBEsol": 452.1, "LDA": 507.9, "one-shot HSE06": 447.9, "HSE06": 446.1}, {"member": "1×2", "r²SCAN+rVV10": 561.2, "r²SCAN": 490.9, "PBEsol": 451.6, "LDA": 507.6, "one-shot HSE06": 446.1}, {"member": "2×1", "r²SCAN+rVV10": 561.5, "r²SCAN": 491.1, "PBEsol": 452.0, "LDA": 508.1, "one-shot HSE06": 447.7}], "agreement": {"margin": 3.0, "all methods": {"on_each_member's_sign": {"agree": 3, "disagree": 0}, "on_each_pair's_order": {"agree": 0, "disagree": 0, "too_close_to_tell": 3}}, "r²SCAN against r²SCAN+rVV10": {"on_each_member's_sign": {"agree": 3, "disagree": 0}, "on_each_pair's_order": {"agree": 0, "disagree": 0, "too_close_to_tell": 3}, "mean_difference": -70.3, "mean_absolute_difference_as_percent_of_the_mean_size": 12.5, "mean_absolute_difference_in_changes_between_members_as_percent_of_their_mean_size": null}, "PBEsol against r²SCAN+rVV10": {"on_each_member's_sign": {"agree": 3, "disagree": 0}, "on_each_pair's_order": {"agree": 0, "disagree": 0, "too_close_to_tell": 3}, "mean_difference": -110.0, "mean_absolute_difference_as_percent_of_the_mean_size": 19.5, "mean_absolute_difference_in_changes_between_members_as_percent_of_their_mean_size": null}, "LDA against r²SCAN+rVV10": {"on_each_member's_sign": {"agree": 3, "disagree": 0}, "on_each_pair's_order": {"agree": 0, "disagree": 0, "too_close_to_tell": 3}, "mean_difference": -53.5, "mean_absolute_difference_as_percent_of_the_mean_size": 9.5, "mean_absolute_difference_in_changes_between_members_as_percent_of_their_mean_size": null}, "one-shot HSE06 against r²SCAN+rVV10": {"on_each_member's_sign": {"agree": 3, "disagree": 0}, "on_each_pair's_order": {"agree": 0, "disagree": 0, "too_close_to_tell": 3}, "mean_difference": -114.0, "mean_absolute_difference_as_percent_of_the_mean_size": 20.3, "mean_absolute_difference_in_changes_between_members_as_percent_of_their_mean_size": null}}}, {"quantity": "the film's gap, in eV", "methods_and_checks": ["Single points, in VASP unless another code is named, on r²SCAN+rVV10 structures that the learned potential PET-MAD searched, at 0 K with static nuclei. One-shot HSE06 is HSE06's energy and levels on r²SCAN+rVV10's orbitals, without self-consistency. The crystals' ionisation energies in HSE06, one-shot or self-consistent, against 9 from photoemission on oxides and GaN: 7% off on average (our mark is 10%), and 3 are too large in size; the changes between them are 71% off (mark 50%), and 24 of 27 go the right way. This missed our marks. A search with twice the effort, from another seed, found a lower form, by over 0.02 J/m², in 0 of 40 bare films that keep their phase. The largest gain was 0.00 J/m², or 0% of their mean surface energy. The records give the forms so found, but a film with no such start may have missed as much. One-shot gaps are wider than self-consistent ones by 10% in TiO2, 32% in CeO2, and within 5% of them in our other compounds that had both."], "members": [{"member": "1×1", "r²SCAN+rVV10": 4.31, "one-shot HSE06": 5.32, "HSE06": 5.19}, {"member": "1×2", "r²SCAN+rVV10": 4.31, "one-shot HSE06": 5.32}, {"member": "2×1", "r²SCAN+rVV10": 4.31, "one-shot HSE06": 5.32}], "agreement": {"margin": 0.05, "all methods": {"on_each_member's_sign": {"agree": 3, "disagree": 0}, "on_each_pair's_order": {"agree": 0, "disagree": 0, "too_close_to_tell": 3}}, "one-shot HSE06 against r²SCAN+rVV10": {"on_each_member's_sign": {"agree": 3, "disagree": 0}, "on_each_pair's_order": {"agree": 0, "disagree": 0, "too_close_to_tell": 3}, "mean_difference": 1.01, "mean_absolute_difference_as_percent_of_the_mean_size": 23.4, "mean_absolute_difference_in_changes_between_members_as_percent_of_their_mean_size": null}}}, {"quantity": "the crystal's ionisation energy through the film's faces, as their mean, in eV", "methods_and_checks": ["Single points, in VASP unless another code is named, on r²SCAN+rVV10 structures that the learned potential PET-MAD searched, at 0 K with static nuclei. One-shot HSE06 is HSE06's energy and levels on r²SCAN+rVV10's orbitals, without self-consistency. The crystals' ionisation energies in HSE06, one-shot or self-consistent, against 9 from photoemission on oxides and GaN: 7% off on average (our mark is 10%), and 3 are too large in size; the changes between them are 71% off (mark 50%), and 24 of 27 go the right way. This missed our marks. A search with twice the effort, from another seed, found a lower form, by over 0.02 J/m², in 0 of 40 bare films that keep their phase. The largest gain was 0.00 J/m², or 0% of their mean surface energy. The records give the forms so found, but a film with no such start may have missed as much. One-shot gaps are wider than self-consistent ones by 10% in TiO2, 32% in CeO2, and within 5% of them in our other compounds that had both."], "members": [{"member": "1×1", "r²SCAN+rVV10": 6.19, "one-shot HSE06": 6.93, "HSE06": 6.85}, {"member": "1×2", "r²SCAN+rVV10": 6.19, "one-shot HSE06": 6.93}, {"member": "2×1", "r²SCAN+rVV10": 6.19, "one-shot HSE06": 6.93}], "agreement": {"margin": 0.05, "all methods": {"on_each_member's_sign": {"agree": 3, "disagree": 0}, "on_each_pair's_order": {"agree": 0, "disagree": 0, "too_close_to_tell": 3}}, "one-shot HSE06 against r²SCAN+rVV10": {"on_each_member's_sign": {"agree": 3, "disagree": 0}, "on_each_pair's_order": {"agree": 0, "disagree": 0, "too_close_to_tell": 3}, "mean_difference": 0.74, "mean_absolute_difference_as_percent_of_the_mean_size": 12.0, "mean_absolute_difference_in_changes_between_members_as_percent_of_their_mean_size": null}}}, {"quantity": "the mean surface stress, in N/m", "methods_and_checks": ["Single points, in VASP unless another code is named, on r²SCAN+rVV10 structures that the learned potential PET-MAD searched, at 0 K with static nuclei. One-shot HSE06 is HSE06's energy and levels on r²SCAN+rVV10's orbitals, without self-consistency. It hasn't been checked against measurements. A search with twice the effort, from another seed, found a lower form, by over 0.02 J/m², in 0 of 40 bare films that keep their phase. The largest gain was 0.00 J/m², or 0% of their mean surface energy. The records give the forms so found, but a film with no such start may have missed as much."], "members": [{"member": "1×1", "r²SCAN+rVV10": -0.38}, {"member": "1×2", "r²SCAN+rVV10": -0.38}, {"member": "2×1", "r²SCAN+rVV10": -0.36}]}]}